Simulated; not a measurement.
{"formula": "LiZnN", "space_group": "F-43m", "property": "relaxed structure and ground state", "method": {"name": "HSEsol", "program": "dft", "in_general": "The crystal is relaxed with density functional theory in a plane-wave PAW code, using HSEsol, a hybrid of PBEsol with a quarter of exact exchange at short range, with spin. DFT starts from a learned potential's guess (PET-MAD or PET-OMat) where that lies near the starting structure, and from the starting structure too where the guess goes far. A few collinear magnetic orders are tried wherever a moment survives, and the relaxation keeps the starting symmetry unless such an order lowers it. All this is at 0 K, for perfectly ordered crystals, without zero-point energy, spin–orbit coupling, a Hubbard U or long-range dispersion forces. Here r²SCAN relaxes each crystal first and searches its magnetic orders. HSEsol then relaxes it again on a coarser k-mesh, and its energy is corrected to the usual mesh by the change that r²SCAN shows between the two. In HSE06, where we tested it, that leaves an error of about 2 meV per atom in an insulator, and up to 20 in a metal. Where both functionals give a crystal no moments and a gap of over 0.15 eV, and r²SCAN shows that the coarser mesh displaces its structure, that is corrected in the same way.", "caveats": ["HSEsol keeps HSE06's screening length, which HSE06's authors chose partly by its agreement with 13 solids' measured band gaps, and this crystal may have been among them."]}, "structure": {"cell": {"a": 4.822}, "sites": [["Li", "4a", 0, 0, 0], ["Zn", "4b", 0.5, 0.5, 0.5], ["N", "4c", 0.25, 0.25, 0.25]], "relaxed_in": "HSEsol", "starting_structure": "a measured one from the Crystallography Open Database", "before_relaxation": {"space_group": "F-43m", "cell": {"a": 4.877}, "sites": [["Li", "4a", 0, 0, 0], ["Zn", "4b", 0.5, 0.5, 0.5], ["N", "4c", 0.25, 0.25, 0.25]]}}, "values": {"volume_Å3_per_atom": 9.34, "density_g_per_cm3": 5.12, "formation_energy_eV_per_atom": -0.371, "band_gap_eV": 2.01, "least_direct_gap_eV": 2.01, "magnetic_order": "none"}, "measured": ["Measured at an unlisted temperature: a = 4.877 Å (Juza and Hund, Naturwissenschaften 33, 121, 1946; COD 1528616). Cells that old were often given in kX units, and so may be 0.2% too short. The relaxed volume is 3.4% smaller."], "notes_on_the_results": {"notes": ["Relaxed LiZnN: space group F-43m, 3 atoms in the primitive cell, 9.34 Å³ per atom, 5.12 g/cm³", "Neighbours: Li has 4 N at 2.09 Å and 6 Zn at 2.41 Å [LiN₄ tetrahedron]. Zn has 4 N at 2.09 Å and 6 Li at 2.41 Å [ZnN₄ tetrahedron]. N has 4 Li at 2.09 Å and 4 Zn at 2.09 Å [NLi₄Zn₄ cube]. The shortest Li–Li distance is 3.41 Å and Zn–Zn 3.41 Å.", "Formation energy: −0.371 eV per atom, from bcc Li (space group Im-3m), hcp Zn (space group P6_3/mmc) and N₂ molecules.", "Magnetism: no moments.", "r²SCAN had relaxed the crystal to 9.59 Å³ per atom.", "Band gap (HSEsol): 2.01 eV, direct, at Γ. On this structure r²SCAN's gap is 1.17 eV, and direct."]}, "run_times": {"this_calculation": ["r²SCAN single point, 4 runs (3 atoms): from 3 s (11×11×11 k-mesh) to 4 s (7×7×7 k-mesh, spin-polarised) on 4 vCPUs, summing to 13 s.", "r²SCAN relaxation (3 atoms, 7×7×7 k-mesh, 5 steps): 4 s on 4 vCPUs (Intel Xeon).", "HSEsol relaxation (3 atoms, 6×6×6 k-mesh, 4 steps): 16 s on 16 vCPUs (AMD EPYC).", "r²SCAN single point with band energies, 2 runs (3 atoms, 7×7×7 k-mesh): 3 s (bands at 72 k-points) and 3 s (bands at 2 k-points) on 4 vCPUs (AMD EPYC).", "HSEsol single point (3 atoms, 8×8×8 k-mesh): 4 s on 16 vCPUs (AMD EPYC).", "Together these used 6.9 vCPU-minutes."]}}